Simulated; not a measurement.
{"series": "Li through openings in monolayer 1T-TiS₂", "what_changes": "the opening", "about": "These values are gathered from the members' own records, and the series may have further members that aren't given here. A pair of members is compared in the methods that have both. The methods disagree on it if two put it in opposite orders, each by more than any stated margin, and it's otherwise too close to tell if one is within that margin. Signs are counted likewise. A percentage is null where the mean size is within the margin. Agreement between methods doesn't show that they're right.", "quantities": [{"quantity": "the barrier for one neutral atom to pass through, from where it lands on the upper face (0 where it falls into the opening; a low one can hide a deep trap, as it leaves out the energy to get away), in eV", "methods_and_checks": ["Plane-wave PAW DFT in our DFT code, on a neutral, free-standing sheet. r²SCAN+rVV10 (in TaS₂ and NbS₂, rev-vdW-DF2) relaxed the minima and paths, which the learned potential PET-MAD-S 1.6 proposed, and the other functionals are single points at its structures. The barriers are unchecked, as we found no measured one for a metal's passage through a known opening. Against related measurements, mostly on supported sheets or bulk crystals, r²SCAN+rVV10 missed two of our marks. Taking a top under the free atom's energy plus 0.3 eV as passable, it gave 4 of 5 reported outcomes (3 of them inferred with DFT's help), but not the only one that was blocked, Au at bilayer silica. For K on graphene it gave a binding 46% (0.46 eV) stronger, and a height just over 7% lower, than those on graphite, against marks of 25% and 7%. It met our marks on 6 bond lengths in graphene's holes (1.2% off on average; 4 are EXAFS fits of N-doped carbon powders) and on adatoms' sites and magnetism (5 of 6 right, but not Co's site). The search can miss a lower path or minimum. A second one, with other random starts and twice the effort, moved 5 of 58 random cases' barriers by over 0.1 eV: one down by 0.4 eV (53%), and four up by 8 to 14%. Another learned potential led DFT to a barrier over 0.1 eV lower in 2 of 27 (by 4 to 5%), and to such a deeper minimum in 1 of 28 (by 7% of its binding). Cells about twice as large moved 10 barriers by 0.05 eV on average (1.5% of their mean, but 45% of the smallest), and their binding energies by up to 7%, though the cases that depend most on the k-mesh weren't among them. In 4 cases VASP, on the same structures, differed by up to 0.02 eV in the barrier (at most 8%) and up to 0.13 eV in the binding energy (29% of that one)."], "members": [{"member": "no defect", "r²SCAN+rVV10": 3.28, "HSE06+rVV10": 3.06, "rev-vdW-DF2": 3.05, "RPBE": 2.87}, {"member": "one S vacancy in the upper face", "r²SCAN+rVV10": 2.21, "HSE06+rVV10": 2.05, "rev-vdW-DF2": 2.1, "RPBE": 2.15}, {"member": "two S vacancies, one in each face and as close as they can be", "note": "In r²SCAN+rVV10 the cell's moment is 5 μB at the upper landing and 1 at the top, so the barrier assumes that the spin changes freely on the way. ", "r²SCAN+rVV10": 1.61, "HSE06+rVV10": 1.51, "rev-vdW-DF2": 1.4, "RPBE": 1.53}], "agreement": {"margin": 0.1, "all methods": {"on_each_member's_sign": {"agree": 3, "disagree": 0}, "on_each_pair's_order": {"agree": 3, "disagree": 0}}, "HSE06+rVV10 against r²SCAN+rVV10": {"on_each_member's_sign": {"agree": 3, "disagree": 0}, "on_each_pair's_order": {"agree": 3, "disagree": 0}, "mean_difference": -0.16, "mean_absolute_difference_as_percent_of_the_mean_size": 6.8, "mean_absolute_difference_in_changes_between_members_as_percent_of_their_mean_size": 7.2}, "rev-vdW-DF2 against r²SCAN+rVV10": {"on_each_member's_sign": {"agree": 3, "disagree": 0}, "on_each_pair's_order": {"agree": 3, "disagree": 0}, "mean_difference": -0.183, "mean_absolute_difference_as_percent_of_the_mean_size": 7.7, "mean_absolute_difference_in_changes_between_members_as_percent_of_their_mean_size": 7.2}, "RPBE against r²SCAN+rVV10": {"on_each_member's_sign": {"agree": 3, "disagree": 0}, "on_each_pair's_order": {"agree": 3, "disagree": 0}, "mean_difference": -0.183, "mean_absolute_difference_as_percent_of_the_mean_size": 7.7, "mean_absolute_difference_in_changes_between_members_as_percent_of_their_mean_size": 21.0}}}, {"quantity": "the atom's binding energy in the deepest minimum that was found at the opening with the sheet's atoms in their places, from the free atom (positive where it binds), in eV", "methods_and_checks": ["Plane-wave PAW DFT in our DFT code, on a neutral, free-standing sheet. r²SCAN+rVV10 (in TaS₂ and NbS₂, rev-vdW-DF2) relaxed the minima and paths, which the learned potential PET-MAD-S 1.6 proposed, and the other functionals are single points at its structures. The barriers are unchecked, as we found no measured one for a metal's passage through a known opening. Against related measurements, mostly on supported sheets or bulk crystals, r²SCAN+rVV10 missed two of our marks. Taking a top under the free atom's energy plus 0.3 eV as passable, it gave 4 of 5 reported outcomes (3 of them inferred with DFT's help), but not the only one that was blocked, Au at bilayer silica. For K on graphene it gave a binding 46% (0.46 eV) stronger, and a height just over 7% lower, than those on graphite, against marks of 25% and 7%. It met our marks on 6 bond lengths in graphene's holes (1.2% off on average; 4 are EXAFS fits of N-doped carbon powders) and on adatoms' sites and magnetism (5 of 6 right, but not Co's site). The search can miss a lower path or minimum. A second one, with other random starts and twice the effort, moved 5 of 58 random cases' barriers by over 0.1 eV: one down by 0.4 eV (53%), and four up by 8 to 14%. Another learned potential led DFT to a barrier over 0.1 eV lower in 2 of 27 (by 4 to 5%), and to such a deeper minimum in 1 of 28 (by 7% of its binding). Cells about twice as large moved 10 barriers by 0.05 eV on average (1.5% of their mean, but 45% of the smallest), and their binding energies by up to 7%, though the cases that depend most on the k-mesh weren't among them. In 4 cases VASP, on the same structures, differed by up to 0.02 eV in the barrier (at most 8%) and up to 0.13 eV in the binding energy (29% of that one)."], "members": [{"member": "no defect", "r²SCAN+rVV10": 3.5, "HSE06+rVV10": 3.28, "rev-vdW-DF2": 3.4, "RPBE": 3.17}, {"member": "one S vacancy in the upper face", "r²SCAN+rVV10": 3.48, "HSE06+rVV10": 3.5, "rev-vdW-DF2": 3.31, "RPBE": 3.1}, {"member": "two S vacancies, one in each face and as close as they can be", "r²SCAN+rVV10": 3.29, "HSE06+rVV10": 3.44, "rev-vdW-DF2": 3.12, "RPBE": 2.91}], "agreement": {"margin": 0.1, "all methods": {"on_each_member's_sign": {"agree": 3, "disagree": 0}, "on_each_pair's_order": {"agree": 0, "disagree": 1, "too_close_to_tell": 2}}, "HSE06+rVV10 against r²SCAN+rVV10": {"on_each_member's_sign": {"agree": 3, "disagree": 0}, "on_each_pair's_order": {"agree": 0, "disagree": 1, "too_close_to_tell": 2}, "mean_difference": -0.0167, "mean_absolute_difference_as_percent_of_the_mean_size": 3.8, "mean_absolute_difference_in_changes_between_members_as_percent_of_their_mean_size": 176.2}, "rev-vdW-DF2 against r²SCAN+rVV10": {"on_each_member's_sign": {"agree": 3, "disagree": 0}, "on_each_pair's_order": {"agree": 2, "disagree": 0, "too_close_to_tell": 1}, "mean_difference": -0.147, "mean_absolute_difference_as_percent_of_the_mean_size": 4.3, "mean_absolute_difference_in_changes_between_members_as_percent_of_their_mean_size": 33.3}, "RPBE against r²SCAN+rVV10": {"on_each_member's_sign": {"agree": 3, "disagree": 0}, "on_each_pair's_order": {"agree": 2, "disagree": 0, "too_close_to_tell": 1}, "mean_difference": -0.363, "mean_absolute_difference_as_percent_of_the_mean_size": 10.6, "mean_absolute_difference_in_changes_between_members_as_percent_of_their_mean_size": 23.8}}}]}